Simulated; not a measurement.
{"reaction": "ZnH(NiPr2) → ZnH + NiPr2", "what": "Loss of NiPr2 from (diisopropylamido)hydridozinc as a radical, in the gas", "ligands": {"NiPr2": "diisopropylamido"}, "about": "Each species is calculated as one uncharged molecule in vacuum, in its lowest form found, whatever its form in a real solid, liquid or vapour. Molecules are chosen to fill series, and some have never been made.", "series": ["Loss of NiPr2 from MH(NiPr2) as a radical, in the gas", "Loss of X from ZnHX as a radical, in the gas", "Loss of NiPr2 from Zn(NiPr2)Z as a radical, in the gas"], "method": {"program": "Our DFT code, in Gaussian basis sets, with all electrons and scalar relativity (X2C).", "structures": "Shapes, conformers and spins were searched with the learned potential OrbMol-v2. The lowest few of each spin were then relaxed in PBE0-D3(BJ), which also gave the harmonic vibrations. That used x2c-TZVPPall on C and H, and the energies' basis on other atoms.", "energies": "Single points on those structures, each with a search for lower electronic states, in x2c-TZVPPall (quadruple zeta from K on) with added diffuse functions, and with no counterpoise correction. Open shells are unrestricted, and so is a singlet where that lowers it. Each species has the spin that is lowest in ωB97M-V, which is the main method. ωB97M(2) is a double hybrid.", "CCSD(T)": "On restricted Hartree–Fock orbitals, in x2c-TZVPPall, plus MP2's change on going to x2c-QZVPPall with added diffuse functions. Hf to Hg instead have cc-pwCVTZ-PP and cc-pwCVQZ-PP, with core potentials. The valence is correlated, with any shells just under it, and the rest is frozen. It isn't extrapolated to a complete basis.", "ωB97M-V in PySCF": "A repeat in a second code, PySCF, on the same structures, in def2-TZVPPD, which has core potentials beyond Kr and otherwise no relativity.", "thermal_terms": "An ideal gas at 1 bar, of rigid rotors with PBE0-D3(BJ)'s unscaled harmonic vibrations. The entropy of modes under about 100 cm⁻¹ is damped by Grimme's formula. Only one conformer counts, so entropies and free energies of floppy molecules are rough. All the methods share these terms, and the spin–orbit shift.", "charges_and_bond_orders": "Intrinsic charges and spin populations come from our DFT code's own form of intrinsic atomic orbitals, and bond orders are Wiberg–Mayer indices in similar orbitals.", "spin_orbit_coupling": "Only degenerate radicals' first-order lowering is counted, from their PBE0 orbitals, or for a free atom from our DFT code's built-in PBE atom."}, "check_against_measurements": "This reaction counts as unchecked, as the check had too few cases like it. On 36 measured main-group bond enthalpies (nearly all to H, halogens or alkyls, and none of them to Ga or In), ωB97M-V is off by a mean of 10 kJ/mol (3.1%), and passes the marks that were set beforehand.", "check_of_the_search": "Of 139 random reactions that were searched again, with 2.5 times the effort and other random starts, 0 of 263 species and 2 of 32 saddles came out over 4 kJ/mol lower. The largest fall in a barrier was 41 kJ/mol (13%). The reaction enthalpies moved by a mean of 0.1 kJ/mol (0.04%). That leaves out 1 whose repeat hadn't ended.", "doubts": ["Some of these results are doubtful; see the notes after them."], "products_less_reactants": {"enthalpy_at_298_K_kJ_per_mol": {"ωB97M-V": 302.2, "PBE0-D3(BJ)": 286.8, "r²SCAN-D4": 284.1, "ωB97M(2)": 315.2, "CCSD(T)": 331.4, "ωB97M-V in PySCF": 299.2}, "agreement": "The 6 values agree on its sign. They span 47 kJ/mol, or 16% of ωB97M-V's.", "its_parts_kJ_per_mol": {"ωB97M-V electronic energy": 312.9, "spin–orbit shift": 0.0, "PBE0-D3(BJ) zero-point energy": -14.2, "heating to 298 K": 3.5}, "PBE0-D3(BJ)_entropy_at_298_K_J_per_mol_K": 163, "ωB97M-V_Gibbs_energy_at_1_bar_kJ_per_mol": {"298 K": 254, "500 K": 220, "700 K": 187}, "D3(BJ)_dispersion's_part_of_PBE0's_value_kJ_per_mol": 12.4}, "the_broken_bond_in_PBE0-D3(BJ)": {"ligand": "NiPr2", "distances_Å": {"Zn–N": 1.816}, "bond_order": 0.45, "relaxed_force_constant_N_per_m": 330, "ligand's_intrinsic_charge_e": -0.7, "ligand's_Bader_charge_e": -0.53, "electronic_energy_to_part_the_unrelaxed_fragments_kJ_per_mol": 310, "their_relaxation_afterwards_kJ_per_mol": {"the rest": -4, "the ligand": -10}}, "ceilings_on_the_rate": {"method": "A rough ceiling, as no path was searched: the equilibrium constant, times the rate at which the two products would rejoin if every collision of hard spheres 5 Å across did so, and at most kT/h. A barrier to rejoining, a change of spin or the need to line up makes the real rate lower, perhaps by powers of ten. It's the forward rate alone, in the high-pressure limit, so a small molecule at a reactor's pressure can be far slower, and a surface far faster. The rates aren't checked against measurements, and an error of 10 kJ/mol changes one 8-fold at 300 °C. The methods share their entropies, whose error can be tenfold too, and isn't in the spread.", "200 °C": {"log10_of_the_rate_per_s": {"ωB97M-V": -15.0, "PBE0-D3(BJ)": -13.3, "r²SCAN-D4": -13.0, "ωB97M(2)": -16.5, "CCSD(T)": -18.2}, "spread_across_methods_in_powers_of_ten": 5.2, "in_ωB97M-V": {"set_by": "the products' parting", "ΔH_kJ_per_mol": 302, "log10_of_the_prefactor_of_exp(−ΔH/RT)_per_s": 18.3}}, "300 °C": {"log10_of_the_rate_per_s": {"ωB97M-V": -9.2, "PBE0-D3(BJ)": -7.8, "r²SCAN-D4": -7.6, "ωB97M(2)": -10.4, "CCSD(T)": -11.9}, "spread_across_methods_in_powers_of_ten": 4.3, "in_ωB97M-V": {"set_by": "the products' parting", "ΔH_kJ_per_mol": 301, "log10_of_the_prefactor_of_exp(−ΔH/RT)_per_s": 18.2}}, "400 °C": {"log10_of_the_rate_per_s": {"ωB97M-V": -5.2, "PBE0-D3(BJ)": -4.0, "r²SCAN-D4": -3.8, "ωB97M(2)": -6.2, "CCSD(T)": -7.4}, "spread_across_methods_in_powers_of_ten": 3.7, "in_ωB97M-V": {"set_by": "the products' parting", "ΔH_kJ_per_mol": 300, "log10_of_the_prefactor_of_exp(−ΔH/RT)_per_s": 18.2}}}, "species": [{"species": "ZnH(NiPr2)", "name": "(diisopropylamido)hydridozinc", "formula": "C6H15NZn", "spin": "singlet", "starts_relaxed": {"by the learned potential": 40, "by DFT, until clearly higher": 3}, "in_PBE0-D3(BJ)": {"bonds_to_the_centre": [{"ligand": "H", "count": 1, "distances_Å": {"Zn–H": 1.506}, "bond_order": 0.63, "relaxed_force_constant_N_per_m": 235, "ligand's_intrinsic_charge_e": -0.47}, {"ligand": "NiPr2", "count": 1, "distances_Å": {"Zn–N": 1.816}, "bond_order": 0.45, "relaxed_force_constant_N_per_m": 330, "ligand's_intrinsic_charge_e": -0.7}], "angles_degrees": {"H–Zn–N": [180]}, "centre's_charge_e": {"intrinsic": 1.17, "Bader": 0.87}, "dipole_moment_D": 0.88, "highest_filled_level_eV": -5.72, "orbital_gap_eV": 5.52, "zero_point_energy_kJ_per_mol": 526.2, "entropy_at_298_K_J_per_mol_K": 431, "strongest_harmonic_infrared_bands_[cm⁻¹,km/mol]": [[1222, 102], [2005, 138], [2970, 65], [3112, 59], [3126, 128]], "atoms_Å": "Zn 0.000 0.000 0.000; H -0.836 -1.098 -0.604; C 0.613 2.563 -1.320; C 1.115 2.627 0.111; C 0.359 3.708 0.881; N 1.008 1.323 0.729; C 1.746 1.127 1.957; C 3.253 1.028 1.730; C 1.246 -0.119 2.665; H -0.445 2.271 -1.342; H 0.683 3.534 -1.813; H 1.187 1.840 -1.906; H 2.173 2.929 0.069; H 0.510 4.692 0.429; H 0.689 3.767 1.919; H -0.711 3.486 0.880; H 1.568 1.977 2.634; H 3.482 0.148 1.123; H 3.790 0.945 2.678; H 3.639 1.905 1.208; H 1.405 -1.006 2.038; H 1.785 -0.292 3.598; H 0.181 -0.040 2.895"}}, {"species": "ZnH", "name": "zinc monohydride", "formula": "HZn", "spin": "doublet", "⟨S²⟩_in_ωB97M-V": 0.756, "starts_relaxed": {"by the learned potential": 8, "by DFT, until clearly higher": 1}, "in_PBE0-D3(BJ)": {"bonds_to_the_centre": [{"ligand": "H", "count": 1, "distances_Å": {"Zn–H": 1.599}, "bond_order": 0.59, "relaxed_force_constant_N_per_m": 145, "ligand's_intrinsic_charge_e": -0.54}], "centre's_charge_e": {"intrinsic": 0.54, "Bader": 0.32}, "centre's_intrinsic_spin_population": 0.54, "dipole_moment_D": 0.49, "highest_filled_level_eV": -5.47, "orbital_gap_eV": 3.16, "zero_point_energy_kJ_per_mol": 9.4, "entropy_at_298_K_J_per_mol_K": 204, "strongest_harmonic_infrared_bands_[cm⁻¹,km/mol]": [[1575, 178]], "atoms_Å": "Zn 0.000 0.000 0.000; H -1.233 0.413 0.929"}}, {"species": "NiPr2", "name": "diisopropylaminyl radical", "formula": "C6H14N", "smiles": "CC(C)[N]C(C)C", "spin": "doublet", "⟨S²⟩_in_ωB97M-V": 0.754}], "notes_on_the_results": {"doubts": ["ωB97M-V's reaction energy is 29 kJ/mol below CCSD(T)'s 342 (both electronic), so the main value is unsure."]}, "run_times": ["search over shapes, conformers and spins, with the learned potential OrbMol-v2, 3 runs (2 to 23 atoms): 16 to 191 s each on 4 vCPUs (AMD EPYC).", "PBE0-D3(BJ) relaxations and vibrations, in our DFT code, 2 runs (21 to 23 atoms): 71 to 365 s each on 8 vCPUs (AMD EPYC).", "single points in four functionals, with PBE0's charges and bond orders, in our DFT code, 2 runs (21 to 23 atoms): 65 to 203 s each on 8 vCPUs (AMD EPYC).", "PBE0-D3(BJ) relaxations and vibrations, in our DFT code (2 atoms): 15 s on 4 vCPUs (AMD EPYC).", "single points in four functionals, with PBE0's charges and bond orders, in our DFT code (2 atoms): 15 s on 4 vCPUs (AMD EPYC).", "CCSD(T) in a triple-zeta basis, and MP2 in a quadruple-zeta one, in our DFT code, 2 runs (21 to 23 atoms): 586 to 591 s each on 32 vCPUs (AMD EPYC).", "CCSD(T) in a triple-zeta basis, and MP2 in a quadruple-zeta one, in our DFT code (2 atoms): 11 s on 4 vCPUs (AMD EPYC).", "CCSD(T) in a triple-zeta basis, and MP2 in a quadruple-zeta one, in our DFT code, in which at least one calculation stopped for want of memory (21 atoms): 104 s on 16 vCPUs (AMD EPYC).", "PBE0-D3(BJ) single points of the two unrelaxed fragments, in our DFT code (21 atoms): 11 s on 8 vCPUs (AMD EPYC)."]}